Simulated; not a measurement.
{"formula": "Cs", "space_group": "Fm-3m", "property": "relaxed structure and ground state", "method": {"name": "BLYP", "program": "dft", "in_general": "The crystal is relaxed with density functional theory in a plane-wave PAW code, using BLYP, a GGA functional, with spin. DFT starts from a learned potential's guess (PET-MAD or PET-OMat) where that lies near the starting structure, and from the starting structure too where the guess goes far. A few collinear magnetic orders are tried wherever a moment survives, and the relaxation keeps the starting symmetry unless such an order lowers it. All this is at 0 K, for perfectly ordered crystals, without zero-point energy, spin–orbit coupling, a Hubbard U or long-range dispersion forces."}, "structure": {"cell": {"a": 7.938}, "sites": [["Cs", "4a", 0, 0, 0]], "relaxed_in": "BLYP", "starting_structure": "a calculated one from the Materials Project", "before_relaxation": {"space_group": "Fm-3m", "cell": {"a": 7.897}, "sites": [["Cs", "4a", 0, 0, 0]]}}, "values": {"volume_Å3_per_atom": 125.06, "density_g_per_cm3": 1.76, "formation_energy_eV_per_atom": -0.006, "band_gap_eV": 0.0, "magnetic_order": "none"}, "notes_on_the_results": {"notes": ["Relaxed Cs: space group Fm-3m, 1 atom in the primitive cell, 125.06 Å³ per atom, 1.76 g/cm³", "Neighbours: Cs has 12 Cs at 5.61 Å [cuboctahedron].", "Formation energy: −0.006 eV per atom, from bcc Cs (space group Im-3m).", "Magnetism: no moments survive from a start with parallel spins.", "Band gap (BLYP): none, so it is a metal. The density of states at the Fermi level, averaged over about 0.1 eV, is 1.34 per eV per atom."]}, "run_times": {"this_calculation": ["BLYP single point (1 atom, 5×5×5 k-mesh, spin-polarised): 1 s on 4 vCPUs (AMD EPYC).", "BLYP relaxation, 2 runs (1 atom): 5 s (12×12×12 k-mesh, 4 steps) and 6 s (9×9×9 k-mesh, 6 steps) on 4 vCPUs (AMD EPYC).", "BLYP single point with band energies (1 atom, 7×7×7 k-mesh, bands at 72 k-points): 2 s on 4 vCPUs (AMD EPYC).", "Together these used 56 vCPU-seconds."]}}